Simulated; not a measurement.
{"formula": "CaFeCoSi2", "space_group": "I-4m2", "property": "magnetic moments under pressure", "method": {"name": "r²SCAN, from cells of slightly less and more volume with the shape and atoms relaxed, at 0 K", "program": "dft", "known_error": "In our tests of r²SCAN on three strongly magnetic metals, the net moment's fall with pressure was within 12% of the measured one in two of them, but three times too small in YFe₂, and in 29 crystals whose d ln m/d ln V was 1 or more, another meta-GGA found no magnetic order in half, and typically differed by a factor of two in the rest."}, "notes": ["The remaining notes are on the crystal's structure and ground state.", "r²SCAN puts the magnetic metals Cr, Fe and Co too low in energy beside many of their compounds, so one that has been made can seem unstable, most of all where that element is among its competing phases.", "r²SCAN can give a metal moments that are too large, or that the real one lacks, and can choose the wrong order."], "caution": "The crystal's structure or ground state is in some doubt; see the notes after the results.", "structure": {"cell": {"a": 3.921, "c": 9.856}, "sites": [["Ca", "2a", 0, 0, 0], ["Fe", "2c", 0, 0.5, 0.25], ["Co", "2d", 0, 0.5, 0.75], ["Si", "4e", 0, 0, 0.3662]], "relaxed_in": "r²SCAN", "starting_structure": "a calculated one from the Alexandria database"}, "values": {"log_moment_slope_with_log_volume": 3.75, "hydrostatic_bulk_modulus_GPa": 102}, "ground_state": {"method": "r²SCAN", "program": "dft", "energy_above_hull_meV_per_atom": 54, "magnetic_order": "antiferromagnetic", "kind_of_order_is_decided_in_this_method": false}, "notes_on_the_results": {"notes": ["With 2% less and more volume (steps of 0.02 in ln V), and the shape and atoms relaxed, in the same magnetic order, the pressure changes by +2.15 and −1.91 GPa, which is a bulk modulus of 102 GPa. Each 1% of volume changes a by 0.26% and c by 0.48%.", "The integral of the spin density's size, which is 0.43 μB per atom, changes by −7.64% when squeezed and by +7.37% when stretched, so d ln m/d ln V is 3.75.", "The remaining notes are on the crystal's structure and ground state.", "The magnetic order is undecided, since the lowest states are too close to rank with confidence.", "In its magnetic order, a distortion strains the crystal by up to 0.3%, which is averaged out in the structure that is given."]}, "run_times": {"this_property": ["r²SCAN relaxation in a fixed cell, 9 runs (10 atoms, 600 k-points, spin-polarised): from 46 s to 62 s (both of those: 3 steps) on 16 vCPUs (AMD EPYC), summing to 8.2 min."]}}